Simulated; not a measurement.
{"formula": "YNp2O6", "space_group": "P-3m1", "property": "band gap", "method": {"name": "HSE06, without phonons or spin–orbit coupling", "program": "dft", "known_error": "We have no test on such magnets, and in our tests on four magnetic dioxides of actinides HSE06 missed the measured gap by 0.3 eV on average."}, "notes": ["The least direct gap is taken within one spin.", "HSE06's band edges were sought on its k-mesh, at points where the ground state's bands lie at or near their edges, and where its own levels pointed to a narrower gap. So a place that symmetry doesn't fix is usually taken from those bands, and is only rough.", "HSE06 with spin–orbit coupling isn't set up here for magnets.", "Spin–orbit coupling, which is left out, splits a partly filled f shell, and may change this gap markedly.", "Coordinates of k are in the reciprocal axes of the conventional cell.", "The remaining notes are on the crystal's structure and ground state.", "A partly filled 5f shell has several states in r²SCAN, and a calculation can end in one that is up to 0.1 eV per atom above the lowest, with another gap and another ranking of the magnetic orders.", "The ground state's moments on neptunium are the spins alone, without the orbital moments that spin–orbit coupling brings. The real moments on neptunium, and their order, may be quite different, or they may vanish.", "r²SCAN can give a metal moments that are too large, or that the real one lacks, and can choose the wrong order."], "caution": "Some of these results are doubtful; see the notes after them.", "structure": {"cell": {"a": 3.851, "c": 9.032}, "sites": [["Y", "1a", 0, 0, 0], ["Np", "2d", "1/3", "2/3", 0.3306], ["O", "2c", 0, 0, 0.2624], ["O", "2d", "1/3", "2/3", 0.0943], ["O", "2d", "1/3", "2/3", 0.5804]], "relaxed_in": "r²SCAN", "starting_structure": "a calculated one from the Alexandria database"}, "values": {"band_gap_eV": 0.51, "gap_type": "indirect", "valence_top_at": "A", "conduction_bottom_at": "near k = (0.42, 0.17, 0)", "least_direct_gap_eV": 0.72, "least_direct_gap_at": "near k = (0.36, 0.28, 0)", "band_gap_with_spin_orbit_eV": null}, "ground_state": {"method": "r²SCAN", "program": "dft", "energy_above_hull_meV_per_atom": 24, "band_gap_eV": 0.0, "band_gap_with_spin_orbit_eV": 0.0, "magnetic_order": "ferromagnetic", "kind_of_order_is_decided_in_this_method": false}, "notes_on_the_results": {"notes": ["Both edges belong to the majority spin.", "HSE06's state is the lower of two that were found with the d or f orbitals filled differently, by 15 meV per atom.", "The structure was relaxed as a metal's, since r²SCAN leaves it no gap.", "The remaining notes are on the crystal's structure and ground state.", "Another structure of this formula, one built by analogy with a form of YU₂O₆, in space group Immm, lies 8 meV per atom below the crystal.", "The magnetic order is undecided, since the lowest states are too close to rank with confidence.", "A distortion to a lower symmetry strains the crystal by up to 1.5% and shifts atoms by up to 0.02 Å, which is averaged out in the structure that is given.", "r²SCAN puts the filled 5f levels of neptunium too high and the empty ones too low, which can close a gap, and then makes its magnetic order unreliable. Such salts are usually insulators, so the real crystal may well have a gap.", "Spin–orbit coupling takes the ground state's density of states at the Fermi level from 0.61 to 0.75 per eV per atom."]}, "run_times": {"this_property": ["HSE06 single point with band energies, 3 runs (9 atoms, 144 k-points, spin-polarised): from 6.0 min (bands at 10 k-points) to 9.1 min (bands at 16 k-points) on 16 vCPUs (Intel Xeon), summing to 23 min.", "PBEsol+U single point, 2 runs (9 atoms, 30 k-points, spin-polarised): 13 to 80 s each on 4 vCPUs (Intel Xeon).", "PBEsol+U search for the lowest filling of the orbitals (9 atoms, 30 k-points, spin-polarised, light settings): 76 s on 4 vCPUs (Intel Xeon).", "Together these used 6.4 vCPU-hours."]}}